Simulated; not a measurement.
{"formula": "AgCuAl2Te4", "space_group": "I-42m", "property": "point defect", "of": {"defect": "Mg on Al's site"}, "method": {"name": "r²SCAN+rVV10 supercell at one k-point, searched from several starting structures in PBEsol, corrected for its size, and set against HSE06's band edges", "program": "VASP 6.6.1, with our DFT code for the band edges and the permittivity, and pydefect 0.10.1 for the correction", "known_error": "Twenty-four acceptors' levels were 0.26 eV from measured ones on average, and mostly too deep; formation energies were 0.5 eV off for Schottky and Frenkel pairs, nearly all in halides, and a like calculation of neutral oxygen vacancies was 0.8 eV off."}, "notes": ["Charges from +1 to −1 were calculated, in a supercell of 48 atoms whose images lie 11.4 Å apart. There, at one mean-value k-point, away from Γ, VASP relaxed seven defect structures with PBEsol, and then, with r²SCAN+rVV10, the best at each charge that the defect held. A relaxation stops, often at its first step in the second functional, once it is predicted to gain under 4 meV more in the first or 8 meV in the second, and that gain is counted. One that runs out of steps may have up to 50 meV left. The size correction (after Kumagai and Oba) uses a static permittivity of 9.5 to 10.0 by axis.", "Only the nearest neighbours are listed, so longer bonds may be left out.", "The remaining notes are on the crystal's structure and ground state.", "r²SCAN+rVV10 puts Cu's and Ag's filled d levels too high, so such a compound's gap is typically 0.6 to 1.1 eV too narrow, and can close.", "With spin–orbit coupling a gap in r²SCAN+rVV10 is usually too narrow, so it needn't be nearer the real one than the gap without."], "caution": "Some of these results are doubtful; see the notes after them.", "values": {"host_band_gap_eV": 1.49, "stable_charges": [0, -1], "further_charges_may_be_stable": true, "transition_levels": [{"charges": "0/-1", "above_valence_band_eV": null, "below_conduction_band_eV": null}], "formation_energy_with_fermi_level_at_valence_band_top_eV": {"0": null, "-1": 0.62}, "formation_energy_with_fermi_level_in_mid_gap_eV": -0.12, "growth_for_these_energies": {"favours_the_defect": "most", "chemical_potentials_from_elements_at_0_K_eV": {"Mg": -1.97, "Al": -1.34}, "in_equilibrium_with": ["the phases into which the crystal would decompose, in its place", "solid AgAlTe₂ from the Materials Project", "solid Ag₂Te from the Materials Project", "solid MgTe from the Materials Project", "solid MgTe₂ from the Materials Project"]}}, "structure": {"cell": {"a": 6.072, "c": 12.382}, "sites": [["Ag", "2a", 0, 0, 0], ["Cu", "2b", 0, 0, 0.5], ["Al", "4d", 0, 0.5, 0.25], ["Te", "8i", 0.2368, 0.2368, 0.3747]], "relaxed_in": "r²SCAN+rVV10", "starting_structure": "a calculated one from the Alexandria database"}, "ground_state": {"method": "r²SCAN+rVV10", "program": "our DFT code", "energy_above_hull_meV_per_atom": 22, "magnetic_order": "none"}, "notes_on_the_results": {"notes": ["Aligned by the mean electrostatic potential, HSE06's valence-band top lies 0.41 eV below r²SCAN+rVV10's, and its conduction-band bottom 0.06 eV above r²SCAN+rVV10's, whose gap is 1.02 eV with the supercell's settings. These values leave out spin–orbit coupling, which narrows the ground state's gap by 0.17 eV. Unless it is said below, a deep level stays put while those edges move, so its depth changes by that edge's shift.", "The level (0/−1) isn't settled: at a charge of 0, the search for a trapped hole found only one that has at most a quarter of its orbital on any one atom, and whose depth this method can't give. It isn't known whether the defect can turn positive.", "At a charge of −1, it has 4 Te at 2.76 Å, where Al had 4 Te at 2.65 Å.", "These energies put the crystal 22 meV per atom above its competing phases of other formulas, which is within the functional's error, so it is taken as level with them, which narrows the chemical potentials' range or fixes them.", "These further numbers aren't settled. By r²SCAN+rVV10's own states, at 0 and −1, (0/−1) lies 0.06 eV inside the valence band. A carrier in a wide orbital is counted from its band edge there, and moves with it from r²SCAN to HSE06. The energy of a hole in a wide orbital depends on the cell. At its one k-point, the perfect crystal's highest filled level lies 0.26 eV below the valence-band top. At a charge of 0 the search for a trapped hole found one that is bound by 0.17 eV, but only 17% of it lies on its leading atom. The distortion that traps the hole costs 0.12 eV, so that its light would peak at 1.20 eV.", "These numbers aren't settled, and are only for information. With the Fermi level at the valence-band top, the formation energy came out at 0.55 eV or less at a charge of 0. A bound isn't a run's energy, but that of the next charge with a weakly bound carrier added.", "With the Fermi level less than 0.87 eV below the conduction-band bottom its energy is below zero, so it would form until it had pushed the Fermi level back."]}, "run_times": {"this_property": ["Our DFT code, r²SCAN single point, 2 runs (8 atoms): 7 s (36 k-points) and 14 s (200 k-points) on 4 vCPUs (AMD EPYC).", "Our DFT code, r²SCAN single point with band energies, 2 runs (8 atoms, 36 k-points): 10 s (bands at 14 k-points) and 15 s (bands at 49 k-points) on 4 vCPUs (AMD EPYC).", "Our DFT code, HSE06 single point with band energies (8 atoms, 75 k-points, bands at 3 k-points): 83 s on 16 vCPUs (AMD EPYC).", "Our DFT code, r²SCAN single point with band energies (8 atoms, 75 k-points, bands at 4 k-points): 8 s on 4 vCPUs (AMD EPYC).", "Our DFT code, r²SCAN DFPT Γ-point phonons, permittivity and Born charges with their ground state (8 atoms, 5×5×5 k-mesh, 9×9×9 k-mesh for the density and further k-points of its own for the field's response): 2.0 min on 16 vCPUs (AMD EPYC).", "pydefect, finite-size charge corrections, 12 runs: 2 to 3 s each on 4 vCPUs (AMD EPYC), summing to 28 s.", "Its runs, timed or not, include those on the perfect crystal, and any on an element, but not those behind its hull of competing phases."]}}